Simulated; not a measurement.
{"formula": "RbCd(CO3)F", "space_group": "P-6c2", "property": "large polarons", "method": {"name": "r²SCAN, by Fröhlich's model and Feynman's solution of it, from the band masses, the Born charges and the vibrations at Γ", "program": "dft", "known_error": "In our tests on six simple semiconductors and halides, the electrons' coupling lay within 20% of the value that follows from measurements in five (listed by Devreese, arXiv:cond-mat/0004497) and was half of it in CuCl (whose measured phonon we took from memory), and holes, edges of d or f bands and compounds of Pb, Bi or Po weren't tested."}, "notes": ["Masses are in electron masses, at the polar phonons' energy from each band edge, and α is the Fröhlich coupling. The model leaves out short-range forces, which can trap a carrier whatever its α.", "The remaining notes are on the crystal's structure and ground state.", "The gap in r²SCAN is typically 20 to 30% too narrow, by our tests."], "structure": {"cell": {"a": 5.215, "c": 9.093}, "sites": [["Rb", "2a", 0, 0, 0], ["Cd", "2d", "1/3", "2/3", 0.25], ["C", "2f", "2/3", "1/3", 0.25], ["O", "6k", 0.3952, 0.1231, 0.25], ["F", "2c", "1/3", "2/3", 0]], "relaxed_in": "r²SCAN", "starting_structure": "a measured one from the Crystallography Open Database"}, "values": {"electron_frohlich_coupling": 3.35, "electron_polaron_binding_meV": 146, "electron_polaron_mass_m_e": 1.2, "hole_frohlich_coupling": null, "hole_polaron_binding_meV": null, "hole_polaron_mass_m_e": null, "mean_longitudinal_polar_phonon_meV": 42}, "ground_state": {"method": "r²SCAN", "program": "dft", "energy_above_hull_meV_per_atom": 0, "magnetic_order": "none"}, "notes_on_the_results": {"notes": ["ε∞ is 2.56 and ε₀ is 6.34, and 1/ε∞ − 1/ε₀, as a mean over directions, is 0.233. The longitudinal polar modes that screen most lie between 21 and 185 meV. One mean stands for them only roughly.", "Electrons, at Γ: the conductivity mass is 0.56, and α uses ⟨√m⟩² = 0.56. Summed over the polar modes, α is 3.35, and with a mean phonon of 41 meV the length √(ħ/2mω) is 12.8 Å. The polaron is bound by 146 meV, and its mass is 1.2.", "Holes, at Γ: the conductivity mass is 4.9, and α uses ⟨√m⟩² = 13. Summed over the polar modes, α is 15.72, and with a mean phonon of 43 meV the length √(ħ/2mω) is 2.6 Å. The polaron is bound by 1240 meV, and its mass is 260000. With the band's anisotropy, the coupling is taken to add to the polaron's mass as α = 40.60 would in a round band. By direction and band, the masses run from about 1.2 to 120 or more, so one mass stands for them only roughly. The polaron's binding and mass are unsure, since so strongly coupled a carrier may well trap itself and hop, which a large polaron's model doesn't describe. None of these numbers for the holes counts as a value, since in r²SCAN another valley at M, or a flat stretch of the band, lies within 0.05 eV of their edge, and the model leaves that out."]}, "run_times": {"this_property": ["r²SCAN DFPT Γ-point phonons, permittivity and Born charges with their ground state (14 atoms, 75 k-points, further k-points of its own for the field's response): 35 s on 16 vCPUs (AMD EPYC).", "r²SCAN single point with band energies, 4 runs (14 atoms, 75 k-points): from 8 s (bands at 3 k-points) to 20 s (bands at 42 k-points) on 4 vCPUs (AMD EPYC), summing to 50 s.", "Together these used 13 vCPU-minutes."]}}